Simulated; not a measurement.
{"formula": "RbAgSe", "space_group": "P6_3/mmc", "property": "orbital make-up of the electronic states", "method": {"name": "r²SCAN+rVV10, with Löwdin's projections of the states", "program": "our DFT code", "known_error": "In our tests on 61 crystals, our DFT code and VASP agreed within 0.05 eV on a centre and 1 point on a share nine times in ten, but another choice of orbitals often changes a share by 10 to 60% of itself, and typically moves a centre by 0.1 eV, or by 0.3 for an early metal's d and 0.7 for a metal's p."}, "notes": ["Our DFT code projects the states on free atoms' orbitals, made orthogonal by Löwdin's method, and our own script averages over energy, so counts and shares are approximate.", "A shell's centre is the mean energy of the middle 80% of its filled states, over all its element's atoms, and its marks are the means around their 10% and 90% points. Its count includes its share of the bonds, so a formally empty shell has one too.", "Energies are from the valence-band top, and states are counted down to −12 eV, or −17 for Rb 4p and Se 4p. A shell may have gaps between its marks, so its centre is a mean and needn't be a level. Weight in a distant band can pull a mark far out, and the centre too.", "The shares of the highest filled and the lowest empty state are means over any states that are degenerate with them. Those within 0.3 eV can differ, since a flatter band nearby can outweigh that state.", "These states are calculated without spin–orbit coupling, which would split Rb 4p and Se 4p.", "The remaining notes are on the crystal's structure and ground state.", "r²SCAN+rVV10 puts Cu's and Ag's filled d levels too high, so such a compound's gap is typically 0.6 to 1.1 eV too narrow, and can close."], "caution": "Some of these results are doubtful; see the notes after them.", "structure": {"cell": {"a": 4.543, "c": 9.674}, "sites": [["Rb", "2a", 0, 0, 0], ["Ag", "2c", "1/3", "2/3", 0.25], ["Se", "2d", "1/3", "2/3", 0.75]], "relaxed_in": "r²SCAN+rVV10", "starting_structure": "a calculated one from the Open Quantum Materials Database"}, "values": {"filled_shells": {"Rb 4p": {"electrons_per_atom": 6.0, "centre_eV": -11.37, "lower_mark_eV": -11.5, "upper_mark_eV": -11.2}, "Ag 4d": {"electrons_per_atom": 9.9, "centre_eV": -4.09, "lower_mark_eV": -4.9, "upper_mark_eV": -2.6}, "Se 4p": {"electrons_per_atom": 5.1, "centre_eV": -2.41, "lower_mark_eV": -4.9, "upper_mark_eV": -1.0}}, "shares_within_0.3_eV_of_the_valence_band_top_percent": {"Se 4p": 70, "Ag 4d": 26, "the rest": 5}, "shares_within_0.3_eV_of_the_conduction_band_bottom_percent": {"Se 4p": 9, "Ag 4d": 4, "the rest": 88}, "shares_of_the_highest_filled_state_percent": {"Se 4p": 71, "Ag 4d": 26, "the rest": 3}, "shares_of_the_lowest_empty_state_percent": {"Ag 4d": 3, "the rest": 97}}, "ground_state": {"method": "r²SCAN+rVV10", "program": "our DFT code", "energy_above_hull_meV_per_atom": 0, "magnetic_order": "none"}, "notes_on_the_results": {"notes": ["The highest energy at which Rb 4p holds most of the states is −11.03 eV, and the next band begins 5.90 eV above that.", "At the conduction-band bottom the band is so light that few k-points lie near it, so the shares within 0.3 eV of it may be off by 10 points.", "The rest of the states lies in shells that aren't named, such as most elements' outer s, or in no orbital, as between the atoms. At the conduction-band bottom it is so large that the named shells are a poor description. Most metals' empty p shells aren't projected on, so their neighbours' counts and shares take in part of that weight.", "The remaining notes are on the crystal's structure and ground state.", "Only estimates put some other structures of this formula higher, so one may still be lower. They rest on stored DFT results in our DFT code's r²SCAN, shifted by a fit to the scale of our DFT code's r²SCAN+rVV10. Only the shift depends on structures that a learned potential relaxed."]}, "run_times": {"this_property": ["Our DFT code, r²SCAN+rVV10 single point with density of states (6 atoms, 192 k-points, 1,176-point k-mesh for the density of states): 11 s on 16 vCPUs (Intel Xeon)."]}}